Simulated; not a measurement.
{"formula": "SrPtAl11", "space_group": "C2/m", "property": "optical response and colour of a metal", "method": {"name": "r²SCAN", "program": "dft", "known_error": "In our tests on 21 metals, its reflectance near 633 nm missed the measured one by 4 percentage points in the median, but by 19 to 28 in copper, TiN and AuAl₂, and in an earlier test by 38 in VN."}, "notes": ["The spectrum is that of independent particles, without local fields or spin–orbit coupling. The free electrons' damping isn't calculated, but taken as 0.1 eV. The transitions between bands are smeared by 0.1 eV, and their lifetimes, which would smooth peaks and dips, are left out.", "A reflectance is a flat surface's at normal incidence, and the colour is that of its mirror reflection in daylight. They and ε are means over polarisations. The film is free-standing and has that mean ε, and the sunlight is AM1.5G. The sphere is far smaller than the wavelength, and a value for a range is a mean over photon energy.", "The lowest plasmon is taken as the first energy at which ε₁ rises through zero with an ε₂ under 2, or under 5 if that zero is sharp. The strongest peak of energy loss can lie far higher. Over 8 eV ε₁ often grazes zero, so the plasmon can be many eV wide, and another zero could have counted. Its energy hasn't been tested against measurement."], "values": {"unscreened_plasma_energy_of_free_electrons_eV": 6.08, "least_unscreened_plasma_energy_over_polarisations_eV": 4.88, "polarisation_of_plasmon_and_onset": "in the direction in which the crystal conducts best", "lowest_plasmon_eV": 15.24, "interband_onset_eV": null, "reflectance_percent": {"450 nm": 76, "550 nm": 77, "633 nm": 77, "650 nm": 77}, "permittivity_at_633_nm": {"ε1": -25, "ε2": 30}, "interband_ε2": {"0.5 eV": 146, "0.75 eV": 100, "1 eV": 73, "1.25 eV": 58, "1.5 eV": 47, "2 eV": 29, "3 eV": 14, "5 eV": 4.0}, "plasmonic_quality_−ε1/ε2_at_633_nm": 0.82, "colour_CIELAB": {"L*": 90, "a*": 0, "b*": 0, "C*": 0}, "sunlight_absorbed_by_an_opaque_piece_percent": 21, "daylight_through_a_10_nm_film_percent": 12, "width_of_hyperbolic_range_eV": 0.0, "absorption_of_a_small_sphere_in_water_um2_per_um3": {"400 to 700 nm": 7.4, "700 to 1350 nm": 1.9}, "mean_interband_ε2_from_800_to_2500_nm": 80}, "structure": {"cell": {"a": 5.208, "b": 12.859, "c": 7.242, "beta": 109.73}, "sites": [["Sr", "2a", 0, 0, 0], ["Pt", "2d", 0, 0.5, 0.5], ["Al", "2c", 0, 0, 0.5], ["Al", "4e", 0.25, 0.25, 0], ["Al", "8j", 0.1116, 0.3883, 0.2324], ["Al", "8j", 0.172, 0.1775, 0.3569]], "relaxed_in": "r²SCAN", "starting_structure": "a calculated one from the Alexandria database"}, "ground_state": {"method": "r²SCAN", "program": "dft", "energy_above_hull_meV_per_atom": 78, "magnetic_order": "none"}, "notes_on_the_results": {"notes": ["The free electrons' plasma energy is 6.08 eV (7.3 at 32° from c, 5.8 at 12° from a and 4.9 along b). The plasmon is given for light polarised in the direction in which the crystal conducts best. With the transitions between bands, the lowest plasmon lies at 15.24 eV, where that polarisation's ε₁ rises through zero and ε₂, with the free electrons' part, is 0.27.", "For light polarised in the direction in which the crystal conducts best, the ε₂ of the transitions between bands is already over 1 at 0.3 eV, the lowest energy that is looked at, so no onset is given. A clear window, in which it stays under 1 just above the plasmon, is looked for only where the plasmon lies under 5 eV.", "At 633 nm, by axis, ε is −33 + 23i perpendicular to the ab plane, −25 + 34i along a and −17 + 34i along b. Depending on the polarisation, the reflectance runs from 71 to 83%, a contrast of 12 points.", "The absorption of a small sphere of it in water has no strong, clear peak between 0.5 and 5 eV, but rises to 80 μm² per μm³ by 5 eV. The sphere's plasmon needs ε₁ near −3.5 and a small ε₂."]}, "run_times": {"this_property": ["r²SCAN single point with independent-particle optics (13 atoms, 324 k-points, 112 bands, k·p interpolation between the k-points): 42 s on 16 vCPUs (AMD EPYC)."]}}